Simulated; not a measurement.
{"formula": "Ba7Al4Sb9", "space_group": "Pmmn", "property": "electric field gradients and quadrupole couplings", "method": {"name": "r²SCAN+rVV10", "program": "dft", "known_error": "In our tests on 74 crystals, 83 quadrupole couplings of various elements lay typically 10% from the measured ones, and within 25% four times in five, though small ones can be far off."}, "notes": ["The gradients are for atoms at rest. Vzz is the tensor's principal value of largest size. A coupling is the size of eQVzz/h, for the isotope's tabulated quadrupole moment Q (Stone, IAEA, INDC(NDS)-0833, 2021). A site's number counts its element's sites in the structure's order.", "Spin–orbit coupling is left out, which can move the gradients at and beside Sb. In our tests it moved some heavy elements' by next to nothing, and Bi's in Bi₂Se₃ by over half."], "caution": "Some of these results are doubtful; see the notes after them.", "values": {"sites": {"Ba1": {"Vzz_1e21_V_per_m2": 3.14, "asymmetry": 0.55, "isotope": "137Ba", "quadrupole_coupling_size_MHz": 17.9, "highest_NQR_line_MHz": 9.4}, "Ba2": {"Vzz_1e21_V_per_m2": 4.71, "asymmetry": 0.76, "isotope": "137Ba", "quadrupole_coupling_size_MHz": 26.8, "highest_NQR_line_MHz": 14.7}, "Ba3": {"Vzz_1e21_V_per_m2": -3.24, "asymmetry": 0.98, "isotope": "137Ba", "quadrupole_coupling_size_MHz": 18.5, "highest_NQR_line_MHz": 10.6}, "Al1": {"Vzz_1e21_V_per_m2": -1.11, "asymmetry": 0.18, "isotope": "27Al", "quadrupole_coupling_size_MHz": 3.93, "highest_NQR_line_MHz": 1.17}, "Al2": {"Vzz_1e21_V_per_m2": 1.87, "asymmetry": 0.13, "isotope": "27Al", "quadrupole_coupling_size_MHz": 6.65, "highest_NQR_line_MHz": 1.99}, "Sb1": {"Vzz_1e21_V_per_m2": 10.4, "asymmetry": 0.42, "Vzz_axis": "along b", "isotope": "121Sb", "quadrupole_coupling_size_MHz": 137, "highest_NQR_line_MHz": 39.8}, "Sb2": {"Vzz_1e21_V_per_m2": 25.8, "asymmetry": 0.96, "Vzz_axis": "along c", "isotope": "121Sb", "quadrupole_coupling_size_MHz": 339, "highest_NQR_line_MHz": 90.2}, "Sb3": {"Vzz_1e21_V_per_m2": 23.9, "asymmetry": 0.89, "Vzz_axis": "along c", "isotope": "121Sb", "quadrupole_coupling_size_MHz": 314, "highest_NQR_line_MHz": 84.7}, "Sb4": {"Vzz_1e21_V_per_m2": 12.5, "asymmetry": 0.27, "Vzz_axis": "towards a neighbouring Al", "isotope": "121Sb", "quadrupole_coupling_size_MHz": 164, "highest_NQR_line_MHz": 48.5}, "Sb5": {"Vzz_1e21_V_per_m2": -16.6, "asymmetry": 0.82, "Vzz_axis": "at 89° to its shortest bond (to Al)", "isotope": "121Sb", "quadrupole_coupling_size_MHz": 218, "highest_NQR_line_MHz": 59.3}}}, "structure": {"origin_choice": 2, "cell": {"a": 10.854, "b": 18.137, "c": 7.178}, "sites": [["Ba", "2a", 0.25, 0.25, 0.0885], ["Ba", "4e", 0.25, 0.5366, 0.0441], ["Ba", "8g", 0.0233, 0.6257, 0.5475], ["Al", "4e", 0.25, 0.123, 0.7412], ["Al", "4f", 0.5728, 0.25, 0.9409], ["Sb", "2a", 0.25, 0.25, 0.5494], ["Sb", "2b", 0.25, 0.75, 0.3298], ["Sb", "2b", 0.25, 0.75, 0.7894], ["Sb", "4e", 0.25, 0.0085, 0.5193], ["Sb", "8g", 0.0411, 0.1187, 0.9531]], "relaxed_in": "r²SCAN+rVV10", "starting_structure": "a calculated one from the Materials Project"}, "ground_state": {"method": "r²SCAN+rVV10", "program": "dft", "energy_above_hull_meV_per_atom": 0, "magnetic_order": "none"}, "notes_on_the_results": {"notes": ["By Löwdin's projections, Sb2's p orbital along the axis of Vzz holds 1.04 electrons, and the two across it 1.33 each on average; Sb3's p orbital along the axis of Vzz holds 1.05 electrons, and the two across it 1.33 each on average; Sb5's p orbital along the axis of Vzz holds 1.41 electrons, and the two across it 1.19 each on average. These counts move charge from anions to cations, so they compare only between sites with like neighbours, and to about 0.03 electron. In our tests such counts followed large changes of a gradient, but not always those of about 10%.", "At Ba1, Ba2, Ba3, Al1 and Al2, a coarser mesh of k-points may change the gradient by up to a quarter, or by 0.04 × 10²¹ V/m² where it is small.", "Where the asymmetry is near 1, Vzz's sign and axis say little."]}, "run_times": {"this_property": ["r²SCAN+rVV10 single point with electric field gradients, 2 runs (40 atoms): 38 s (40 k-points) and 70 s (105 k-points) on 16 vCPUs (AMD EPYC).", "r²SCAN+rVV10 single point (40 atoms, 60 k-points): 84 s on 16 vCPUs (AMD EPYC).", "Together these used 51 vCPU-minutes."]}}